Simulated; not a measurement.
{"formula": "Ag2MgSiTe4", "space_group": "I-42m", "property": "point defect", "of": {"defect": "Al on Si's site"}, "method": {"name": "HSE06 supercell at one k-point, with the atoms held where r²SCAN+rVV10 left them after a search in PBEsol, and corrected for its size", "program": "VASP 6.6.1, with our DFT code for the band gap and the permittivities, and pydefect 0.10.1 for the correction"}, "notes": ["Charges from +1 to −1 were calculated, in a supercell of 48 atoms whose images lie 11.7 Å apart. There, at one mean-value k-point, away from Γ, VASP relaxed eight defect structures with PBEsol, and then, with r²SCAN+rVV10, the best at each charge that the defect held. A relaxation stops, often at its first step in the second functional, once it is predicted to gain under 4 meV more in the first or 8 meV in the second, and that gain is counted. One that runs out of steps may have up to 50 meV left. The size correction (after Kumagai and Oba) uses a static permittivity of 9.8 to 9.9 by axis.", "Only the nearest neighbours are listed, so longer bonds may be left out.", "The remaining notes are on the crystal's structure and ground state.", "r²SCAN+rVV10 puts Cu's and Ag's filled d levels too high, so such a compound's gap is typically 0.6 to 1.1 eV too narrow, and can close.", "With spin–orbit coupling a gap in r²SCAN+rVV10 is usually too narrow, so it needn't be nearer the real one than the gap without."], "caution": "Some of these results are doubtful; see the notes after them.", "values": {"host_band_gap_eV": 1.42, "stable_charges": [0, -1], "transition_levels": [{"charges": "0/-1", "above_valence_band_eV": null, "below_conduction_band_eV": null}]}, "structure": {"cell": {"a": 6.27, "c": 12.535}, "sites": [["Ag", "4d", 0, 0.5, 0.25], ["Mg", "2a", 0, 0, 0], ["Si", "2b", 0, 0, 0.5], ["Te", "8i", 0.2297, 0.2297, 0.3799]], "relaxed_in": "r²SCAN+rVV10", "starting_structure": "a calculated one, made by putting other elements into a structure from the Materials Project or the Crystallography Open Database and relaxing it with the learned potential PET-OMat"}, "ground_state": {"method": "r²SCAN+rVV10", "program": "our DFT code", "energy_above_hull_meV_per_atom": 30, "magnetic_order": "none"}, "notes_on_the_results": {"notes": ["VASP then ran HSE06 on two of the defect's structures and on the perfect cell, with the atoms held. Those are the states that were stable in r²SCAN or might become so, and the hybrid hasn't tested any other charge. The valence-band top is the perfect cell's highest level, moved by r²SCAN's step from its k-point to the true top, and the gap of 1.4 eV is HSE06's by our DFT code. These values leave out spin–orbit coupling, which narrows the ground state's gap by 0.18 eV.", "A carrier is widely spread in the hybrid. In so small a cell its exchange with itself and the size correction then make its level too deep, so that isn't settled. In our tests such acceptors came out 0.15 to 0.35 eV deeper than measured.", "As the Fermi level rises through the gap, the defect's charge goes from 0 to −1. (0/−1) isn't settled, and came out 0.21 eV above the valence-band top and 1.21 eV below the conduction-band bottom. No positive state was found to be stable in the gap.", "Counting from the valence-band top, the study from r²SCAN+rVV10's energies, in the same gap, has (0/−1) at 0.13 eV.", "At a charge of −1, it has 4 Te at 2.61 Å, where Si had 4 Te at 2.53 Å. At a charge of 0, with one unpaired electron and 45% of the atoms' spin on seven Te, it has 4 Te at 2.61 Å, where Si had 4 Te at 2.53 Å.", "At a charge of 0 a carrier has a wide orbital, which in so small a cell gains up to 0.09 eV too much by exchange with itself, so it may be bound that much less."], "on_the_method": {"known_error": "Only two deep acceptors' levels were checked, which were 0.06 and 0.13 eV deeper than measured."}}, "run_times": {"this_property": ["Our DFT code, r²SCAN single point, 2 runs (8 atoms): 10 s (36 k-points) and 12 s (147 k-points) on 4 vCPUs (AMD EPYC).", "Our DFT code, r²SCAN single point with band energies, 2 runs (8 atoms, 36 k-points): 12 s (bands at 17 k-points) and 16 s (bands at 39 k-points) on 4 vCPUs (AMD EPYC).", "Our DFT code, HSE06 single point with band energies (8 atoms, 75 k-points, bands at 3 k-points): 78 s on 16 vCPUs (AMD EPYC).", "Our DFT code, r²SCAN single point with band energies (8 atoms, 75 k-points, bands at 4 k-points): 12 s on 4 vCPUs (Intel Xeon Platinum 8488C).", "Our DFT code, r²SCAN DFPT Γ-point phonons, permittivity and Born charges with their ground state (8 atoms, 5×5×5 k-mesh, 7×7×7 k-mesh for the density and further k-points of its own for the field's response): 4.6 min on 4 vCPUs (Intel Xeon 6975P-C).", "pydefect, finite-size charge corrections, 8 runs: 2 to 3 s each on 4 vCPUs (AMD EPYC), summing to 19 s.", "Its runs, timed or not, include those on the perfect crystal, and the semilocal search for the defect's structures."]}}